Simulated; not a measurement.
{"formula": "YbIrSi", "space_group": "Pnma", "property": "magnetic moments under pressure", "method": {"name": "r²SCAN, from cells of slightly less and more volume with the shape and atoms relaxed, at 0 K", "program": "dft", "known_error": "In our tests of r²SCAN on three strongly magnetic metals, the net moment's fall with pressure was within 12% of the measured one in two of them, but three times too small in YFe₂, and in 29 crystals whose d ln m/d ln V was 1 or more, another meta-GGA found no magnetic order in half, and typically differed by a factor of two in the rest."}, "notes": ["The values leave out spin–orbit coupling.", "The remaining notes are on the crystal's structure and ground state.", "r²SCAN binds trivalent Yb too weakly, by about 0.6 eV for each Yb atom beyond its usual error, and divalent YbCl₂ by 0.4, in our tests against measurement. It also puts Yb's filled 4f levels too high, which narrows the gap of a compound of divalent Yb or closes it."], "caution": "Some of these results are doubtful; see the notes after them.", "values": {"log_moment_slope_with_log_volume": 0.12, "hydrostatic_bulk_modulus_GPa": 142}, "structure": {"cell": {"a": 6.93, "b": 4.216, "c": 7.165}, "sites": [["Yb", "4c", 0.0009, 0.25, 0.1798], ["Ir", "4c", 0.1539, 0.25, 0.5674], ["Si", "4c", 0.3036, 0.25, 0.888]], "relaxed_in": "r²SCAN", "starting_structure": "a measured one from the Crystallography Open Database"}, "ground_state": {"method": "r²SCAN", "program": "dft", "energy_above_hull_meV_per_atom": 0, "magnetic_order": "antiferromagnetic", "kind_of_order_is_decided_in_this_method": false}, "notes_on_the_results": {"notes": ["With 2% less and more volume (steps of 0.02 in ln V), and the shape and atoms relaxed, in the same magnetic order, the pressure changes by +2.98 and −2.71 GPa, which is a bulk modulus of 142 GPa. Each 1% of volume changes a by 0.33%, b by 0.34% and c by 0.34%.", "The integral of the spin density's size, which is 0.14 μB per atom, changes by −0.40% when squeezed and by +0.10% when stretched, so d ln m/d ln V is 0.12.", "Its elastic constants didn't settle whether the structure is mechanically stable, and these results are for it with its symmetry kept.", "The remaining notes are on the crystal's structure and ground state.", "The magnetic order is undecided, since the lowest states are too close to rank with confidence. DFT often gives a metal weak moments that the real one lacks, so this one's may not be real.", "Spin–orbit coupling takes the ground state's density of states at the Fermi level from 1.54 to 2.13 per eV per atom. So large a change may come from a sharp peak, and is then unreliable.", "Spin–orbit coupling takes the ground state's largest spin moment from 0.38 to 0.26 μB."]}, "run_times": {"this_property": ["r²SCAN relaxation in a fixed cell, 8 runs (24 atoms, 200 k-points, spin-polarised): from 6.4 min (3 steps) to 15 min (5 steps) on 16 vCPUs (AMD EPYC), summing to 78 min.", "r²SCAN relaxation in a fixed cell (24 atoms, 200 k-points, spin-polarised, 5 steps): 30 min on 32 vCPUs (AMD EPYC).", "r²SCAN relaxation in a fixed cell, with its SCF unconverged (24 atoms, 200 k-points, spin-polarised): 6.8 min on 16 vCPUs (AMD EPYC).", "Together these used 39 vCPU-hours."]}}